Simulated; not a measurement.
{"material": "amorphous Si₀.₉Mg₀.₁O₁.₉ on monolayer WS₂", "family": "amorphous insulators on monolayer channels", "design": {"channel": "WS2", "host": "Si", "guest": "Mg", "share": 0.1, "nitrogen": 0}, "what": "one cell of amorphous Si₀.₉Mg₀.₁O₁.₉", "formula": "Mg4O76Si36", "method": "Quenched from the melt with the learned potential PET-MAD, which also gave the vibrations, and relaxed with its cell in r²SCAN (our DFT code). The gap with vibrations is from one snapshot, so its difference from the gap at rest is noisy. A gap is at Γ. It passes over one filled level for every 20 anions, and up to as many empty ones that are spread over fewer than ten atoms. The optical permittivity is from r²SCAN in VASP.", "check_against_measurements": {"summary": "This method failed its check, against 20 barriers for holes by photoemission on MoS₂ and WS₂ of one or more layers. A change of insulator was 1.31 eV off (root mean square), where 0.5 was allowed and predicting no change gives 1.28. The values were 1.0 eV off, and the worst, one each of TiO₂ and ZnO, 2.5 eV. Three changes of channel on silica were 0.95 eV off, against 0.57. Six conduction edges by internal photoemission were from 0.4 eV too low to 1.4 eV too high. These figures are from before hydrogen was tethered to the anions in the melt. The channel's gap, which the barrier for electrons subtracts, is unchecked, as are the density, the permittivity and the bonds.", "properties": {}}, "caveats": ["By our own rule, a cell is partly crystallised if its cations' strongest Bragg peak is over half a perfect crystal's. Glassy ones have 0.15 to 0.4 of it, and some lie between.", "The hybrid's gaps of these glasses can miss those of real films by about 2 eV either way. Silica's is 9.9 eV against a measured 8.9 (Afanas'ev and Stesmans, 2000)."], "quench_ps": 13.8, "partly_crystallised": false, "density_g_cm3": 2.171, "optical_permittivity_zz": 2.115, "gap_ev": {"r2scan": 5.187, "hse06": 6.28, "dielectric_dependent_pbe0": 9.328, "dielectric_dependent_pbe0_with_vibrations": 9.177}, "cations": {"Mg": {"anions_around": 4.0, "median_bond_angstrom": 1.943}, "Si": {"anions_around": 4.0, "median_bond_angstrom": 1.617}}, "largest_force_left_ev_angstrom": 0.025, "structure_from_learned_potential": {"lattice_angstrom": [[12.111, 0.0, 0.0], [0.0, 12.111, 0.0], [0.0, 0.0, 12.111]], "sites_fractional": [["O", 0.4315, 0.2919, 0.1896], ["O", 0.7354, 0.5876, 0.8403], ["O", 0.5453, 0.0495, 0.9116], ["O", 0.36, 0.6603, 0.308], ["Si", 0.1664, 0.2722, 0.6065], ["O", 0.4028, 0.1464, 0.0284], ["O", 0.3795, 0.0836, 0.56], ["Si", 0.0465, 0.9172, 0.7315], ["Si", 0.7102, 0.3173, 0.0236], ["Si", 0.7977, 0.6955, 0.4585], ["O", 0.8715, 0.3028, 0.731], ["Si", 0.8877, 0.9235, 0.5279], ["Si", 0.2303, 0.9645, 0.2867], ["O", 0.1561, 0.992, 0.7503], ["Si", 0.825, 0.9356, 0.7978], ["O", 0.2295, 0.7305, 0.149], ["Si", 0.8232, 0.4574, 0.4382], ["Si", 0.6288, 0.5445, 0.9133], ["Si", 0.8879, 0.3143, 0.8606], ["Si", 0.3399, 0.7558, 0.2174], ["O", 0.906, 0.6479, 0.9545], ["O", 0.9569, 0.9304, 0.8303], ["O", 0.5754, 0.8348, 0.9433], ["O", 0.7661, 0.9739, 0.5488], ["Si", 0.4825, 0.5815, 0.7135], ["Si", 0.063, 0.6581, 0.7019], ["O", 0.5408, 0.5723, 0.2296], ["O", 0.9192, 0.8173, 0.2799], ["O", 0.5959, 0.6278, 0.0176], ["O", 0.2243, 0.3085, 0.272], ["O", 0.1405, 0.6798, 0.9609], ["Mg", 0.4915, 0.0587, 0.6674], ["O", 0.5124, 0.5898, 0.4418], ["O", 0.0355, 0.2561, 0.601], ["O", 0.0818, 0.7867, 0.7193], ["O", 0.9832, 0.0061, 0.206], ["Si", 0.4121, 0.0497, 0.9368], ["Si", 0.3578, 0.3179, 0.2977], ["O", 0.1628, 0.5894, 0.7756], ["O", 0.3633, 0.0761, 0.807], ["O", 0.5782, 0.9289, 0.7387], ["O", 0.8021, 0.0549, 0.7403], ["O", 0.3511, 0.5522, 0.677], ["O", 0.7424, 0.9434, 0.9086], ["O", 0.2192, 0.2273, 0.4954], ["Si", 0.9029, 0.6367, 0.0876], ["O", 0.845, 0.4045, 0.3188], ["O", 0.7178, 0.8937, 0.19], ["O", 0.3874, 0.4445, 0.3344], ["O", 0.2664, 0.4966, 0.913], ["O", 0.1918, 0.1474, 0.9029], ["O", 0.1935, 0.0139, 0.1664], ["Si", 0.3223, 0.4502, 0.0232], ["Si", 0.1184, 0.7387, 0.0782], ["O", 0.9366, 0.9806, 0.4178], ["O", 0.6913, 0.4657, 0.4611], ["Si", 0.792, 0.8, 0.2399], ["O", 0.0182, 0.3739, 0.1956], ["O", 0.4446, 0.7433, 0.1268], ["O", 0.8999, 0.4471, 0.8821], ["O", 0.1211, 0.8961, 0.3308], ["Mg", 0.6452, 0.7916, 0.6747], ["Si", 0.8858, 0.4008, 0.1928], ["O", 0.6669, 0.4362, 0.9796], ["Mg", 0.4208, 0.8015, 0.9604], ["O", 0.6244, 0.1308, 0.6261], ["O", 0.134, 0.2407, 0.0819], ["O", 0.869, 0.5183, 0.1326], ["O", 0.3406, 0.6996, 0.8741], ["O", 0.8831, 0.3871, 0.5319], ["O", 0.5602, 0.5048, 0.6316], ["O", 0.781, 0.2642, 0.9233], ["O", 0.2176, 0.2013, 0.7049], ["O", 0.6924, 0.6675, 0.543], ["Si", 0.991, 0.9253, 0.3116], ["Si", 0.2223, 0.5286, 0.6586], ["Si", 0.3209, 0.1432, 0.4612], ["Si", 0.6074, 0.94, 0.8673], ["O", 0.0314, 0.0673, 0.0119], ["O", 0.3981, 0.5456, 0.0756], ["Si", 0.1459, 0.3402, 0.1679], ["Si", 0.905, 0.2779, 0.6049], ["O", 0.0221, 0.6675, 0.1368], ["Si", 0.5016, 0.6187, 0.1113], ["O", 0.5205, 0.5333, 0.8363], ["Si", 0.87, 0.5729, 0.8501], ["O", 0.1964, 0.4026, 0.6332], ["O", 0.9997, 0.2566, 0.9054], ["O", 0.806, 0.7231, 0.1239], ["Si", 0.4633, 0.2577, 0.0655], ["Si", 0.2307, 0.0987, 0.7859], ["O", 0.7895, 0.8273, 0.7327], ["Si", 0.4489, 0.562, 0.3297], ["O", 0.356, 0.9401, 0.9765], ["O", 0.8323, 0.1765, 0.5625], ["O", 0.4037, 0.3514, 0.9893], ["O", 0.0759, 0.8631, 0.0624], ["O", 0.9441, 0.6113, 0.7421], ["O", 0.5974, 0.2525, 0.0543], ["O", 0.7401, 0.7291, 0.3422], ["Si", 0.2379, 0.6245, 0.8893], ["O", 0.9833, 0.9478, 0.6183], ["O", 0.3958, 0.2303, 0.389], ["O", 0.7993, 0.3221, 0.1258], ["Si", 0.746, 0.0894, 0.6213], ["Si", 0.0862, 0.1818, 0.9736], ["Mg", 0.7048, 0.8412, 0.0405], ["O", 0.3313, 0.8762, 0.2706], ["O", 0.2676, 0.057, 0.3712], ["O", 0.8695, 0.5838, 0.4443], ["Si", 0.6128, 0.5552, 0.5214], ["O", 0.1275, 0.6053, 0.5929], ["O", 0.2187, 0.4348, 0.1065], ["O", 0.8741, 0.7902, 0.5107], ["O", 0.5153, 0.705, 0.6948], ["Si", 0.0741, 0.9888, 0.1091]]}, "structure_after_r2scan": {"lattice_angstrom": [[11.633, 0.022, -0.235], [0.022, 12.264, -0.122], [-0.235, -0.122, 12.468]], "sites_fractional": [["O", 0.442, 0.2665, 0.1983], ["O", 0.7286, 0.5823, 0.8408], ["O", 0.5566, 0.0483, 0.921], ["O", 0.3568, 0.6608, 0.2893], ["Si", 0.1671, 0.269, 0.6136], ["O", 0.3965, 0.1473, 0.0206], ["O", 0.3828, 0.0879, 0.5598], ["Si", 0.0562, 0.9109, 0.7235], ["Si", 0.7058, 0.3193, 0.0176], ["Si", 0.7945, 0.6936, 0.4539], ["O", 0.8587, 0.3094, 0.7272], ["Si", 0.8861, 0.9209, 0.5251], ["Si", 0.2394, 0.9694, 0.2888], ["O", 0.1741, 0.9802, 0.7353], ["Si", 0.8369, 0.9391, 0.796], ["O", 0.2371, 0.7557, 0.1317], ["Si", 0.8191, 0.4568, 0.4342], ["Si", 0.6205, 0.5413, 0.9102], ["Si", 0.8829, 0.3138, 0.8544], ["Si", 0.348, 0.7645, 0.211], ["O", 0.9009, 0.6383, 0.9631], ["O", 0.9758, 0.9347, 0.8247], ["O", 0.5907, 0.8365, 0.9438], ["O", 0.7627, 0.9737, 0.5512], ["Si", 0.484, 0.5811, 0.709], ["Si", 0.0561, 0.6533, 0.7065], ["O", 0.5488, 0.5741, 0.2255], ["O", 0.9276, 0.8116, 0.2835], ["O", 0.5874, 0.6254, 0.0103], ["O", 0.2287, 0.2943, 0.2637], ["O", 0.134, 0.698, 0.9503], ["Mg", 0.4881, 0.0587, 0.6763], ["O", 0.4991, 0.5902, 0.4339], ["O", 0.0308, 0.2587, 0.6079], ["O", 0.082, 0.7799, 0.7139], ["O", 0.9771, 0.0036, 0.2131], ["Si", 0.4175, 0.0485, 0.9364], ["Si", 0.3658, 0.3113, 0.2959], ["O", 0.1647, 0.5891, 0.7776], ["O", 0.3704, 0.0773, 0.8089], ["O", 0.5789, 0.9301, 0.7462], ["O", 0.8133, 0.0555, 0.7387], ["O", 0.3481, 0.5568, 0.6695], ["O", 0.7595, 0.9477, 0.9064], ["O", 0.2167, 0.2272, 0.5028], ["Si", 0.9066, 0.6327, 0.0926], ["O", 0.8433, 0.4049, 0.3177], ["O", 0.7242, 0.8926, 0.1916], ["O", 0.3918, 0.4422, 0.3114], ["O", 0.2431, 0.5003, 0.9325], ["O", 0.1787, 0.1217, 0.8976], ["O", 0.194, 0.0128, 0.1708], ["Si", 0.3075, 0.4582, 0.0398], ["Si", 0.1157, 0.7529, 0.0676], ["O", 0.9318, 0.9753, 0.4178], ["O", 0.6818, 0.468, 0.4504], ["Si", 0.7943, 0.7951, 0.2413], ["O", 0.0147, 0.3534, 0.1974], ["O", 0.458, 0.7494, 0.1285], ["O", 0.9025, 0.4433, 0.8827], ["O", 0.1298, 0.904, 0.336], ["Mg", 0.646, 0.794, 0.6787], ["Si", 0.8839, 0.3988, 0.1957], ["O", 0.6607, 0.4372, 0.9778], ["Mg", 0.4307, 0.8002, 0.9615], ["O", 0.622, 0.13, 0.6375], ["O", 0.1474, 0.2533, 0.0616], ["O", 0.8809, 0.5181, 0.1434], ["O", 0.3482, 0.6889, 0.8855], ["O", 0.8738, 0.3851, 0.5292], ["O", 0.5602, 0.5107, 0.6225], ["O", 0.7752, 0.2676, 0.9184], ["O", 0.2165, 0.1966, 0.7106], ["O", 0.6868, 0.669, 0.5338], ["Si", 0.9926, 0.9247, 0.3152], ["Si", 0.2166, 0.5239, 0.6626], ["Si", 0.3254, 0.1508, 0.4636], ["Si", 0.6168, 0.9406, 0.871], ["O", 0.0209, 0.0818, 0.0303], ["O", 0.3889, 0.556, 0.0822], ["Si", 0.1463, 0.3347, 0.1647], ["Si", 0.8955, 0.2815, 0.6056], ["O", 0.0325, 0.6736, 0.1311], ["Si", 0.5044, 0.6218, 0.1108], ["O", 0.5135, 0.5237, 0.8259], ["Si", 0.8673, 0.5675, 0.8564], ["O", 0.2002, 0.3966, 0.6449], ["O", 0.997, 0.2488, 0.8945], ["O", 0.8061, 0.718, 0.1282], ["Si", 0.4568, 0.2546, 0.0709], ["Si", 0.2315, 0.0921, 0.7838], ["O", 0.7981, 0.8309, 0.7328], ["Si", 0.4479, 0.5622, 0.3154], ["O", 0.3619, 0.9385, 0.9686], ["O", 0.8273, 0.1755, 0.564], ["O", 0.3882, 0.3556, 0.0147], ["O", 0.0591, 0.8728, 0.0598], ["O", 0.9375, 0.6109, 0.7534], ["O", 0.5926, 0.2539, 0.0471], ["O", 0.7384, 0.7275, 0.3379], ["Si", 0.234, 0.6259, 0.8957], ["O", 0.9883, 0.9438, 0.614], ["O", 0.3997, 0.2431, 0.4009], ["O", 0.7946, 0.3268, 0.1216], ["Si", 0.7468, 0.0879, 0.6245], ["Si", 0.084, 0.1784, 0.9698], ["Mg", 0.7239, 0.8521, 0.0425], ["O", 0.3436, 0.8804, 0.2733], ["O", 0.2787, 0.0673, 0.3668], ["O", 0.8684, 0.5816, 0.4439], ["Si", 0.6054, 0.5573, 0.5131], ["O", 0.1099, 0.5915, 0.6005], ["O", 0.2084, 0.4446, 0.1256], ["O", 0.8718, 0.7892, 0.5084], ["O", 0.5193, 0.7037, 0.7037], ["Si", 0.0657, 0.9941, 0.1161]]}, "run_times": ["r²SCAN and HSE06 on the channel in our DFT code, 2 runs (3 to 12 atoms): 22 to 28 s each on 16 vCPUs (AMD EPYC, Intel Xeon).", "melt, quench and vibrations of the glass with PET-MAD, 6 runs (116 atoms): 1,085 to 1,237 s each on 4 vCPUs (Intel Xeon).", "r²SCAN relaxation of the glass in our DFT code, 6 runs (116 atoms): 180 to 485 s each on 16 vCPUs (AMD EPYC, Intel Xeon).", "levels of the glass in our DFT code, once with HSE06 and twice with dielectric-dependent PBE0, 6 runs (116 atoms): 208 to 313 s each on 16 vCPUs (AMD EPYC).", "melt and quench of the film with PET-MAD, 16 runs (140 atoms): 2,086 to 3,187 s each on 4 vCPUs (AMD EPYC).", "relaxation of the sheet on the film with PET-MAD and D3, 16 runs (176 atoms): 417 to 777 s each on 4 vCPUs (AMD EPYC).", "r²SCAN+rVV10 relaxation of the stack in our DFT code, 16 runs (176 atoms): 68 to 147 s each on 16 vCPUs (AMD EPYC, Intel Xeon)."]}